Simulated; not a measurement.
{"formula": "K2NbBr4F2", "space_group": "C2/m", "property": "refractive index and optical absorption", "method": {"name": "r²SCAN+rVV10 by independent particles, moved to HSE06's gap, without excitons, local fields, phonons or spin–orbit coupling", "program": "dft", "known_error": "We have no test on magnets, and in our tests on 54 other crystals with direct gaps over 1.2 eV, it missed the refractive index measured below the gap by 3% on average."}, "notes": ["In a magnet one shift for all transitions is crude, and those within an ion's own shell, which colour many such crystals, are missing.", "The onsets share the error of HSE06's gap. In our one test on a magnet of a 4d or 5d metal HSE06's gap was about 2 eV wider than the measured one, and in 44 magnetic insulators of 3d metals it missed by 0.7 eV on average.", "The remaining notes are on the crystal's structure and ground state.", "Without a U, the gap in r²SCAN+rVV10 of a compound with moments on an open d shell can be several times too narrow.", "r²SCAN+rVV10 can choose the wrong magnetic order, or give one to a crystal that really has none."], "caution": "Some of these results are doubtful; see the notes after them.", "values": {"refractive_index_at_long_wavelengths": 1.79, "electronic_permittivity": 3.19, "refractive_index_at_589_nm": 1.83, "refractive_index_at_589_nm_by_polarisation": {"at 8° from a": 1.71, "along b": 1.89, "nearly perpendicular to the ab plane": 1.9}, "birefringence_at_long_wavelengths": 0.152, "birefringence_at_589_nm": 0.186, "abbe_number": null, "onset_of_direct_absorption_at_1_per_μm_eV": 3.1, "onset_above_band_gap_eV": 0.46, "onset_of_direct_absorption_at_10_per_μm_eV": 3.13, "direct_absorption_at_589_nm_per_μm": 0, "efficiency_of_an_ideal_solar_cell_0.5_μm_thick_by_direct_absorption_percent": 1.6}, "structure": {"cell": {"a": 8.776, "b": 10.422, "c": 6.737, "beta": 128.71}, "sites": [["K", "4g", 0, 0.2157, 0], ["Nb", "2c", 0, 0, 0.5], ["Br", "4h", 0, 0.2509, 0.5], ["Br", "4i", 0.2863, 0, 0.9885], ["F", "4i", 0.1717, 0, 0.4176]], "relaxed_in": "r²SCAN+rVV10", "starting_structure": "a calculated one, made by putting other elements into a structure from the Materials Project or the Crystallography Open Database and relaxing it with the learned potential PET-OMat"}, "ground_state": {"method": "r²SCAN+rVV10", "program": "dft", "energy_above_hull_meV_per_atom": 0, "magnetic_order": "antiferromagnetic"}, "notes_on_the_results": {"notes": ["Every transition is moved up by 1.22 eV, which makes the least direct gap 2.65 eV, as in HSE06. That is also its band gap, to within 0.02 eV.", "The transition across r²SCAN+rVV10's least direct gap is forbidden or nearly so: its Kane energy 2|p|²/m is under 0.01 eV. No transition at that point up to 3.0 eV higher has a mean Kane energy of 1 eV.", "Direct absorption that is under 1 per μm, but can still matter in a thick piece, begins at the least direct gap of 2.65 eV.", "Some polarisation reaches 1 per μm at 3.10 eV, but from 3.27 to 4.53 eV none does, and only at 4.66 eV do they all. The first polarisation lies along b and the last at 7° from a, 90° apart. In between, the strongest absorption falls back to 0.00 per μm, at 3.47 eV.", "Up to 10 eV, the mean ε₂, smoothed by 0.1 eV, has 5 peaks, of which the lowest in energy and the most prominent are 0.77 at 3.2 eV, 2.2 at 5.2 eV, 2.8 at 6.7 eV and 3.6 at 8.3 eV.", "The mean index rises by 0.0443 from 656 to 486 nm, for an Abbe number of 18.8, which doesn't count, since the crystal absorbs at or near those wavelengths.", "Sunlight (AM1.5G) offers 4.6 mA/cm² above the band gap of 2.64 eV, of which a film 500 nm thick on a mirror, with no reflection at its front, absorbs 0.8. With only the radiative loss of a perfect absorber with that gap, a film's efficiency would be 1.6%.", "A weaker band lies below the main absorption, and the onset at 1 per μm may be either's."]}, "run_times": {"this_property": ["HSE06 single point with band energies (18 atoms, 16 k-points, bands at 4 k-points, spin-polarised): 77 s on 16 vCPUs (Intel Xeon).", "r²SCAN+rVV10 single point with independent-particle optics (18 atoms, 96 k-points, 48-point k-mesh for the optics, 170 bands, k·p interpolation between the k-points, spin-polarised): 2.1 min on 16 vCPUs (Intel Xeon).", "r²SCAN+rVV10 single point with independent-particle optics (18 atoms, 96 k-points, 1 k-point for the optics, 38 empty bands, spin-polarised): 73 s on 16 vCPUs (Intel Xeon).", "Together these used 73 vCPU-minutes."]}}